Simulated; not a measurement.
{"formula": "C4H6MnO6", "space_group": "P2_12_12_1", "property": "electric field gradients and quadrupole couplings", "method": {"name": "r²SCAN+U+rVV10 (U = 1.7 eV on Mn)", "program": "dft", "known_error": "In our tests on 74 crystals, none a known magnet or with a U, 83 quadrupole couplings lay typically 10% from the measured ones, but small ones can be far off, and in four salts with nearly degenerate d orbitals Fe's Mössbauer splittings were mostly 1.6 to 3 times too large."}, "notes": ["The gradients are for atoms at rest. Vzz is the tensor's principal value of largest size. A coupling is the size of eQVzz/h, for the isotope's tabulated quadrupole moment Q (Stone, IAEA, INDC(NDS)-0833, 2021). A site's number counts its element's sites in the structure's order.", "The gradients are those of the magnetic state, whose order, uneven filling of the orbitals or slight distortion can give a site a gradient or an asymmetry that the structure's symmetry forbids. Where it makes a site's atoms differ, the largest is given. An NQR line leaves out the hyperfine field of that order, which would split it.", "Our tests had no ²H. Where water or a CH₃, NH₃ or NH₄ group turns, a measured coupling is an average, and can be far smaller.", "The remaining notes are on the crystal's structure and ground state.", "In our tests on oxides of divalent Mn or Ni, the gap in r²SCAN with a U was mostly too narrow, by up to 1.8 eV.", "r²SCAN+U+rVV10 can choose the wrong magnetic order, or give one to a crystal that really has none."], "caution": "Some of these results are doubtful; see the notes after them.", "structure": {"cell": {"a": 7.971, "b": 9.051, "c": 8.785}, "sites": [["Mn", "4a", 0.1054, 0.0696, 0.3877], ["H", "4a", 0.0024, 0.3381, 0.5318], ["H", "4a", 0.0352, 0.3567, 0.3566], ["H", "4a", 0.1039, 0.2144, 0.7698], ["H", "4a", 0.1357, 0.2475, 0.9652], ["H", "4a", 0.1527, 0.4965, 0.7323], ["H", "4a", 0.23, 0.5847, 0.9561], ["C", "4a", 0.0931, 0.4451, 0.8316], ["C", "4a", 0.0944, 0.9406, 0.6998], ["C", "4a", 0.1497, 0.7187, 0.3206], ["C", "4a", 0.1635, 0.2894, 0.851], ["O", "4a", 0.0829, 0.3135, 0.4498], ["O", "4a", 0.0776, 0.8427, 0.3258], ["O", "4a", 0.075, 0.6013, 0.2853], ["O", "4a", 0.1214, 0.5333, 0.9625], ["O", "4a", 0.1393, 0.8811, 0.8244], ["O", "4a", 0.1951, 0.9963, 0.6071]], "relaxed_in": "r²SCAN+U+rVV10 (U = 1.7 eV on Mn)", "starting_structure": "a measured one from the Crystallography Open Database"}, "values": {"sites": {"Mn": {"Vzz_1e21_V_per_m2": -2.01, "asymmetry": 0.8, "Vzz_axis": "towards a neighbouring O", "isotope": "55Mn", "quadrupole_coupling_size_MHz": 16.0, "highest_NQR_line_MHz": 4.38}, "H1": {"Vzz_1e21_V_per_m2": 3.06, "asymmetry": 0.11, "isotope": "2H", "quadrupole_coupling_size_MHz": 0.211, "highest_NQR_line_MHz": 0.165}, "H2": {"Vzz_1e21_V_per_m2": 3.39, "asymmetry": 0.1, "isotope": "2H", "quadrupole_coupling_size_MHz": 0.235, "highest_NQR_line_MHz": 0.182}, "H3": {"Vzz_1e21_V_per_m2": 2.75, "asymmetry": 0.04, "isotope": "2H", "quadrupole_coupling_size_MHz": 0.19, "highest_NQR_line_MHz": 0.144}, "H4": {"Vzz_1e21_V_per_m2": 2.67, "asymmetry": 0.04, "isotope": "2H", "quadrupole_coupling_size_MHz": 0.184, "highest_NQR_line_MHz": 0.14}, "H5": {"Vzz_1e21_V_per_m2": 2.58, "asymmetry": 0.08, "isotope": "2H", "quadrupole_coupling_size_MHz": 0.178, "highest_NQR_line_MHz": 0.137}, "H6": {"Vzz_1e21_V_per_m2": 3.18, "asymmetry": 0.18, "isotope": "2H", "quadrupole_coupling_size_MHz": 0.22, "highest_NQR_line_MHz": 0.175}, "C1": {"Vzz_1e21_V_per_m2": 3.54, "asymmetry": 0.22}, "C2": {"Vzz_1e21_V_per_m2": 4.01, "asymmetry": 0.42}, "C3": {"Vzz_1e21_V_per_m2": 4.01, "asymmetry": 0.39}, "C4": {"Vzz_1e21_V_per_m2": 0.86, "asymmetry": 0.72}, "O1": {"Vzz_1e21_V_per_m2": -11.5, "asymmetry": 0.88, "isotope": "17O", "quadrupole_coupling_size_MHz": 7.1, "highest_NQR_line_MHz": 1.91}, "O2": {"Vzz_1e21_V_per_m2": -12.3, "asymmetry": 0.74, "isotope": "17O", "quadrupole_coupling_size_MHz": 7.6, "highest_NQR_line_MHz": 2.1}, "O3": {"Vzz_1e21_V_per_m2": -13.2, "asymmetry": 0.5, "isotope": "17O", "quadrupole_coupling_size_MHz": 8.15, "highest_NQR_line_MHz": 2.34}, "O4": {"Vzz_1e21_V_per_m2": -16.9, "asymmetry": 0.87, "isotope": "17O", "quadrupole_coupling_size_MHz": 10.5, "highest_NQR_line_MHz": 2.83}, "O5": {"Vzz_1e21_V_per_m2": 10.0, "asymmetry": 0.98, "isotope": "17O", "quadrupole_coupling_size_MHz": 6.21, "highest_NQR_line_MHz": 1.65}, "O6": {"Vzz_1e21_V_per_m2": -12.2, "asymmetry": 0.51, "isotope": "17O", "quadrupole_coupling_size_MHz": 7.54, "highest_NQR_line_MHz": 2.16}}}, "ground_state": {"method": "r²SCAN+U+rVV10", "program": "dft", "energy_above_hull_meV_per_atom": 117, "magnetic_order": "antiferromagnetic"}, "notes_on_the_results": {"notes": ["By Löwdin's projections, Mn's d orbitals hold 5.19 electrons, and dxy + dx²−y² − (dxz + dyz)/2 − dz² is −0.01, with z along the axis of Vzz. These counts move charge from anions to cations, so they compare only between sites with like neighbours, and to about 0.03 electron. A positive imbalance makes Vzz more positive, but uneven p orbitals, which aren't counted, often outweigh it.", "Where the asymmetry is near 1, Vzz's sign and axis say little."]}, "run_times": {"this_property": ["r²SCAN+U+rVV10 single point with electric field gradients (68 atoms, 72 k-points, spin-polarised): 2.4 min on 16 vCPUs (AMD EPYC).", "r²SCAN+U+rVV10 single point (68 atoms, 72 k-points, spin-polarised): 3.0 min on 16 vCPUs (AMD EPYC).", "Together these used 87 vCPU-minutes."]}}